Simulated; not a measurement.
{"formula": "CsSb2Se4", "space_group": "P-1", "property": "band gap under pressure", "method": {"name": "r²SCAN+rVV10, from cells of slightly less and more volume with the shape and atoms relaxed, at 0 K", "program": "dft", "known_error": "In our tests of r²SCAN on nine mostly stiff crystals without moments, the gap's dE/d ln V was on average 1.0 eV from the measured one and its dE/dP 7 meV per GPa, though a soft crystal's error per GPa can be many times that."}, "notes": ["The slopes leave out spin–orbit coupling, which can change them.", "The remaining notes are on the crystal's structure and ground state.", "Without spin–orbit coupling, a narrow gap in r²SCAN+rVV10 of a compound of Sb, Te, Hg or Tl can be too wide as well as too narrow."], "structure": {"cell": {"a": 6.565, "b": 7.056, "c": 9.86, "alpha": 80.4, "beta": 86.77, "gamma": 74.92}, "sites": [["Cs", "2i", 0.17, 0.1753, 0.0607], ["Sb", "2i", 0.1596, 0.1875, 0.5382], ["Sb", "2i", 0.4309, 0.6005, 0.6669], ["Se", "2i", 0.0858, 0.4845, 0.7097], ["Se", "2i", 0.214, 0.8489, 0.394], ["Se", "2i", 0.3269, 0.9338, 0.7617], ["Se", "2i", 0.3979, 0.5882, 0.0847]], "relaxed_in": "r²SCAN+rVV10", "starting_structure": "a calculated one from the Materials Project"}, "values": {"gap_slope_with_pressure_meV_per_GPa": -105, "gap_slope_with_log_volume_eV": 2.1, "least_direct_gap_slope_with_log_volume_eV": 1.93, "hydrostatic_bulk_modulus_GPa": 19.9}, "ground_state": {"method": "r²SCAN+rVV10", "program": "dft", "energy_above_hull_meV_per_atom": 0, "band_gap_eV": 1.18, "band_gap_with_spin_orbit_eV": 1.17, "magnetic_order": "none"}, "notes_on_the_results": {"notes": ["With 2% less and more volume (steps of 0.02 in ln V), and the shape and atoms relaxed, the pressure changes by +0.43 and −0.36 GPa, which is a bulk modulus of 19.9 GPa. Each 1% of volume changes a by 0.53%, b by 0.05% and c by 0.35%, and the angles too.", "The r²SCAN+rVV10 gap changes by −41 meV when squeezed and by +43 meV when stretched, so dE/d ln V is 2.10 eV and dE/dP is −105.4 meV per GPa.", "The least direct gap changes by −37 meV when squeezed and by +40 meV when stretched, so its dE/d ln V is 1.93 eV and its dE/dP is −96.7 meV per GPa."]}, "run_times": {"this_property": ["r²SCAN+rVV10 relaxation in a fixed cell, 11 runs (14 atoms, 100 k-points): from 31 s (4 steps) to 69 s (7 steps) on 16 vCPUs (AMD EPYC), summing to 8.4 min.", "r²SCAN+rVV10 single point with band energies, 3 runs (14 atoms, 24 k-points): from 9 s (bands at 42 k-points) to 13 s (bands at 47 k-points) on 16 vCPUs (AMD EPYC), summing to 34 s.", "Together these used 2.4 vCPU-hours."]}}